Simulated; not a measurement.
{"formula": "Ba2SiO4", "space_group": "Pnma", "property": "infrared spectrum", "method": {"name": "r²SCAN, from the harmonic vibrations at Γ and the Born charges", "program": "dft", "known_error": "In our tests of r²SCAN on 200 measured infrared and Raman lines of 41 crystals, half of the frequencies were within 1.6% and nine in ten within 7%, soft ones worst, but no intensity was compared with a measurement."}, "notes": ["By symmetry, the optical modes are 13Ag + 8B1g + 13B2g + 8B3g, seen in Raman spectra alone; 12B1u + 7B2u + 12B3u, seen in infrared spectra alone; and 8Au, seen in neither.", "The lines are at their harmonic, transverse frequencies. Stability away from Γ wasn't calculated. Only some are described one by one, mostly the strongest. Intensities are areas, averaged over directions and for a mole of the formula as it's written. A relative one has the largest as 100, and is null where symmetry forbids the line. Brackets give the direction of the field that is absorbed. Only the main shares of the kinetic energy are given. A line with no motion named may still stretch bonds.", "The remaining notes are on the crystal's structure and ground state.", "The gap in r²SCAN is typically 20 to 30% too narrow, by our tests."], "caution": "Some of these results are doubtful; see the notes after them.", "values": {"infrared_active_lines": 31, "strongest_line_cm-1": 906, "its_intensity_km_per_mol": 892, "total_intensity_km_per_mol": 4480, "highest_polar_longitudinal_frequency_cm-1": 979, "lines": [{"frequency_cm-1": 48, "symmetry": "Au", "relative_intensity": null, "raman_active": false, "kinetic_energy": "Ba 67%, O 29%"}, {"frequency_cm-1": 130, "symmetry": "B2u (∥ b)", "relative_intensity": 28, "raman_active": false, "kinetic_energy": "O 79%"}, {"frequency_cm-1": 150, "symmetry": "B1u (∥ c)", "relative_intensity": 16, "raman_active": false, "kinetic_energy": "O 60%, Ba 28%"}, {"frequency_cm-1": 172, "symmetry": "B3u (∥ a)", "relative_intensity": 35, "raman_active": false, "kinetic_energy": "O 73%, Ba 16%"}, {"frequency_cm-1": 194, "symmetry": "B3u (∥ a)", "relative_intensity": 21, "raman_active": false, "kinetic_energy": "O 78%"}, {"frequency_cm-1": 484, "symmetry": "B2u (∥ b)", "relative_intensity": 15, "raman_active": false, "kinetic_energy": "O 69%, Si 30%", "motion": "bends SiO₄ groups"}, {"frequency_cm-1": 872, "symmetry": "B1u (∥ c)", "relative_intensity": 75, "raman_active": false, "kinetic_energy": "O 61%, Si 39%", "motion": "stretches Si–O antisymmetrically"}, {"frequency_cm-1": 894, "symmetry": "B2u (∥ b)", "relative_intensity": 96, "raman_active": false, "kinetic_energy": "O 54%, Si 46%", "motion": "stretches Si–O antisymmetrically"}, {"frequency_cm-1": 906, "symmetry": "B3u (∥ a)", "relative_intensity": 100, "raman_active": false, "kinetic_energy": "O 55%, Si 45%", "motion": "stretches Si–O antisymmetrically"}, {"frequency_cm-1": 933, "symmetry": "B2g", "relative_intensity": null, "raman_active": true, "kinetic_energy": "O 54%, Si 46%", "motion": "stretches Si–O antisymmetrically"}], "all_absorbing_lines_cm-1": [58, 73, 85, 99, 100, 111, 112, 130, 150, 156, 159, 172, 173, 194, 208, 239, 344, 357, 388, 481, 484, 494, 500, 504, 824, 824, 872, 894, 906, 919, 930], "their_relative_intensities": [2, 1, 7, 10, 4, 0, 2, 28, 16, 12, 8, 35, 15, 21, 6, 3, 0, 0, 0, 13, 15, 12, 9, 2, 9, 0, 75, 96, 100, 1, 2]}, "structure": {"cell": {"a": 7.521, "b": 5.802, "c": 10.257}, "sites": [["Ba", "4c", 0.0086, 0.25, 0.1943], ["Ba", "4c", 0.3389, 0.25, 0.9155], ["Si", "4c", 0.272, 0.25, 0.5794], ["O", "4c", 0.194, 0.25, 0.4291], ["O", "4c", 0.4886, 0.25, 0.584], ["O", "8d", 0.1929, 0.0189, 0.6499]], "relaxed_in": "r²SCAN", "starting_structure": "a calculated one from the Materials Project"}, "ground_state": {"method": "r²SCAN", "program": "dft", "energy_above_hull_meV_per_atom": 0, "magnetic_order": "none"}, "notes_on_the_results": {"notes": ["The second strongest line, at 894 cm⁻¹, is 96% as strong as the strongest, so a small error could make them change places.", "The Born charges, as means over directions and each element's atoms, are 2.74 for Ba, 2.86 for Si and −2.08 for O."]}, "run_times": {"this_property": ["r²SCAN DFPT Γ-point phonons, permittivity and Born charges with their ground state (28 atoms, 24 k-points, 32-point k-mesh for the field's response in a reduced basis): 9.3 min on 16 vCPUs (AMD EPYC)."]}}